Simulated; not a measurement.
{"formula": "CuWO4", "space_group": "P2/c", "property": "lattice thermal conductivity", "of": {"temperature_K": 300}, "method": {"name": "the phonons' Boltzmann equation with three-phonon, four-phonon and isotope scattering but none by spins, and wave-like tunnelling between branches, on forces from r²SCAN", "program": "The DFT code, phono3py 4.13 and FourPhonon 1.3, with our own scripts for the force constants", "known_error": "In our test of r²SCAN near 300 K on 44 crystals that are bonded in three dimensions, it lay typically 13% above single crystals' measured values and 50% above polycrystals', and one in ten was off by a factor of 2. None of those was a metal or a magnet, or held hydrogen."}, "notes": ["The crystal is taken as perfectly ordered, and any mixing of its elements on one kind of site, as in a solid solution, would usually lower the conductivity, and greatly if their masses differ widely.", "The conductivity is a mean over directions, for the perfect lattice as it is at 0 K, whether or not that survives to this temperature.", "The force constants were fitted to the forces in 58 randomly displaced supercells, with Born charges found by perturbation theory with PBEsol+U, on the crystal as relaxed in that, with a U of 7 eV on Cu and 6.2 eV on W.", "The forces are those of the antiferromagnetic state that was calculated, at 0 K. Heat that the spins carry is left out, and so is their scattering of phonons. That scattering would lower the lattice's part, above all where the spins are disordered. In our test at 300 K, MnF₂, MnO and MnTe, and NiO and Fe₂O₃ with a U, came out at 0.7 to 1.4 times their measured conductivities, but Cr₂O₃ at 3.4 times.", "The strongest bonds set the cubic forces' share, which says little of a loosely held atom.", "The carriers' medians are weighted by the heat that each mode carries, and that of the free path needn't be the product of the other two. These medians follow whichever modes still carry the heat, so more scattering can raise them.", "Branches are counted from the lowest at each wavevector.", "The phonons' mesh has 729 wavevectors, and a listed mode's share of the heat is that of all its equivalent wavevectors together. The modes nearest Γ also stand for the longer waves that the mesh misses, so their shares, and those of the lowest frequencies, depend on the mesh.", "Tunnelling between branches is in the conductivity, and is left out of the shares of the heat and of the medians.", "The grains' walls are taken to scatter every phonon. The values by axis within one grain have the bulk crystal's tunnelling.", "An element's sites are numbered in the order in which the structure lists them.", "The heat capacity and the diffusivity too are the vibrations' alone.", "Wavevectors q are in the reciprocal axes of the conventional cell.", "The values leave out spin–orbit coupling.", "The remaining notes are on the crystal's structure and ground state.", "r²SCAN can choose the wrong magnetic order, or give one to a crystal that really has none."], "caution": "The crystal's structure or ground state is in some doubt; see the notes after the results.", "values": {"conductivity_W_per_m_K": 7.2, "conductivity_by_axis_W_per_m_K": {"a": 7.0, "b": 6.8, "c": 7.5}, "principal_conductivities_W_per_m_K": [5.1, 6.8, 9.8], "isotopically_pure_conductivity_W_per_m_K": 7.3, "conductivity_in_100_nm_grains_W_per_m_K": 4.9, "conductivity_by_axis_within_one_100_nm_grain_W_per_m_K": {"a": 4.9, "b": 4.5, "c": 5.2}, "frequency_below_which_heat_is_carried_in_100_nm_grains_cm-1": {"50%": 85, "90%": 341}, "percent_of_heat_by_the_lowest_three_branches_in_100_nm_grains": 61, "lattice_thermal_diffusivity_mm2_per_s": 2.5, "isochoric_heat_capacity_MJ_per_m3_K": 2.84, "heat_carriers": {"median_free_path_nm": 31, "median_speed_km_per_s": 2.7, "median_lifetime_ps": 10.0, "percent_of_heat_capacity_that_carries_half_the_heat": 1.1}, "frequency_below_which_heat_is_carried_cm-1": {"50%": 67, "90%": 285}, "percent_of_heat_by_frequency_cm-1": {"0 to 50": 35, "50 to 100": 36, "100 to 150": 8, "150 to 200": 6, "200 to 250": 3, "250 to 300": 3, "300 to 350": 3, "350 to 400": 2, "over 400": 4}, "percent_of_heat_by_branch": {"1": 18, "2": 30, "3": 25, "4": 3, "5": 2, "6": 1, "7 to 36": 22}, "modes_that_carry_the_most_heat": [{"branch": 3, "at": "q = (1/9, 0, 0)", "equivalent_wavevectors": 2, "frequency_cm-1": 44, "speed_km_per_s": 5.7, "lifetime_ps": 53, "percent_of_heat": 4.5}, {"branch": 3, "at": "q = (0, 1/9, 0)", "equivalent_wavevectors": 2, "frequency_cm-1": 41, "speed_km_per_s": 6.0, "lifetime_ps": 45, "percent_of_heat": 3.3}, {"branch": 2, "at": "q = (1/9, 1/9, 0)", "equivalent_wavevectors": 4, "frequency_cm-1": 31, "speed_km_per_s": 3.0, "lifetime_ps": 85, "percent_of_heat": 3.1}, {"branch": 3, "at": "q = (0, 0, 1/9)", "equivalent_wavevectors": 2, "frequency_cm-1": 40, "speed_km_per_s": 5.4, "lifetime_ps": 37, "percent_of_heat": 2.5}, {"branch": 3, "at": "q = (0, 1/9, 1/9)", "equivalent_wavevectors": 4, "frequency_cm-1": 57, "speed_km_per_s": 5.6, "lifetime_ps": 19, "percent_of_heat": 2.3}, {"branch": 2, "at": "q = (0, 0, 1/9)", "equivalent_wavevectors": 2, "frequency_cm-1": 22, "speed_km_per_s": 3.1, "lifetime_ps": 90, "percent_of_heat": 2.0}, {"branch": 2, "at": "q = (1/9, 0, −1/9)", "equivalent_wavevectors": 2, "frequency_cm-1": 30, "speed_km_per_s": 3.0, "lifetime_ps": 94, "percent_of_heat": 1.8}, {"branch": 2, "at": "q = (0, 1/9, 0)", "equivalent_wavevectors": 2, "frequency_cm-1": 21, "speed_km_per_s": 3.1, "lifetime_ps": 74, "percent_of_heat": 1.4}], "heat_capacity_weighted_anharmonic_linewidth_percent_of_frequency": 1.8, "cubic_forces_at_classical_thermal_displacements_percent_of_harmonic": 14, "four_phonon_percent_of_heat_carrying_phonons_scattering": 8, "tunnelling_percent_of_conductivity": 4}, "structure": {"cell": {"a": 4.684, "b": 5.508, "c": 5.075, "beta": 95.3}, "sites": [["Cu", "2e", 0, 0.1641, 0.25], ["W", "2f", 0.5, 0.6853, 0.25], ["O", "4g", 0.2495, 0.1089, 0.8691], ["O", "4g", 0.2804, 0.3924, 0.4205]], "relaxed_in": "r²SCAN", "starting_structure": "a calculated one from the Materials Project"}, "ground_state": {"method": "r²SCAN", "program": "dft", "energy_above_hull_meV_per_atom": 16, "magnetic_order": "antiferromagnetic"}, "notes_on_the_results": {"notes": ["The direction of the lowest principal value lies 40° from a.", "The conductivity would be 10% higher without four-phonon scattering, and unchanged in the relaxation-time approximation.", "Our own correction for the longest sound waves, which phono3py's mesh samples poorly, gives 13% of the conductivity.", "Tunnelling isn't calculated again for the mean values without four-phonon scattering, with one isotope of each element and in grains, but is held at 0.32 W/(m K).", "By the fitted force constants, the lowest optical mode at Γ is 99 cm⁻¹, moving the atoms mostly along a, with 79% of its kinetic energy on W and 13% on O (11% on O1); and the lowest mode of the waves that double the cell, at q = (0, 1/2, 0), is 57 cm⁻¹, moving the atoms mostly along a, with 73% of its kinetic energy on W, 17% on Cu and 10% on O.", "A separate calculation of its harmonic spectrum, by frozen waves, found no imaginary mode at its own wavevectors.", "The remaining notes are on the crystal's structure and ground state.", "Another structure of this formula, a measured one (COD 2101692) in space group P-1, lies 11 meV per atom below the crystal.", "Without a U, the gap in r²SCAN of a compound with moments on an open d shell can be several times too narrow."]}, "run_times": {"this_property": ["Drawing of randomly displaced supercells: 2 s on 4 vCPUs (AMD EPYC).", "r²SCAN single point, 62 runs (spin-polarised): from 33 s (72 atoms, 12 k-points) to 1.9 min (120 atoms, 12 k-points) on 16 vCPUs (AMD EPYC), summing to 65 min.", "PBEsol+U single point, 4 runs (24 atoms, spin-polarised): from 10 s (20 k-points, light settings) to 26 s (36 k-points) on 4 vCPUs (AMD EPYC), summing to 66 s.", "PBEsol+U single point (24 atoms, 144 k-points, spin-polarised): 17 s on 16 vCPUs (AMD EPYC).", "PBEsol+U search for the lowest filling of the orbitals, 2 runs (24 atoms, 12 k-points, spin-polarised, light settings): 21 s to 1.7 min each on 4 vCPUs (AMD EPYC).", "PBEsol+U relaxation (24 atoms, 36 k-points, spin-polarised, 6 steps): 17 s on 16 vCPUs (AMD EPYC).", "PBEsol+U single point with band energies, 3 runs (24 atoms, 144 k-points, spin-polarised): from 18 s (bands at 17 k-points) to 32 s (bands at 109 k-points) on 16 vCPUs (AMD EPYC), summing to 72 s.", "PBEsol+U DFPT permittivity and Born charges with their ground state (24 atoms, 60 k-points, 320-point k-mesh for the field's response in a reduced basis, spin-polarised): 7.5 min on 16 vCPUs (AMD EPYC).", "phono3py and FourPhonon, phonon Boltzmann transport with three-phonon scattering and randomly sampled four-phonon processes, after a fit of force constants to given forces (12 atoms, 729 three-phonon q-points): 6.2 min on 16 vCPUs (AMD EPYC).", "Together these used 22 vCPU-hours."]}}